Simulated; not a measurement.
{"formula": "NiPd4Cu", "space_group": "P4/mmm", "property": "magnetic ground state among collinear orders", "method": {"name": "r²SCAN", "program": "dft", "known_error": "On metals of V to Ni other than oxides and halides in our tests, it told rightly whether a magnet has a net moment or is an antiferromagnet in 82 of 96, made strong magnets' net moments 14% too large on average, and gave moments to 13 of 22 that have no magnetic order. Its competing phases and elements may have used any of our builds. Put on one zero, their energies agreed within 0.13 meV per atom in nine of ten, but about one magnetic run in fifty ended in another state."}, "notes": ["The moments are spins alone, and a site's is that within a sphere whose radius is about 0.4 of its atom's shortest bond.", "A label such as Pd1 counts that element's sites, in the structure's order.", "Moments that are too large can reverse the polarisation's sign, as they do in iron.", "In our tests r²SCAN made most magnetic metals' net moments too large, a few by over half. A weak moment can be several times too large, and even a large one may not be real."], "caution": "Some of these results are doubtful; see the notes after them.", "structure": {"cell": {"a": 2.746, "c": 10.915}, "sites": [["Ni", "1a", 0, 0, 0], ["Pd", "2g", 0, 0, 0.3396], ["Pd", "2h", 0.5, 0.5, 0.1548], ["Cu", "1d", 0.5, 0.5, 0.5]], "relaxed_in": "r²SCAN", "starting_structure": "a calculated one from the Alexandria database"}, "values": {"magnetic_order": "ferromagnetic", "kind_of_order_is_decided_in_this_method": false, "net_moment_μB_per_formula_unit": 1.87, "magnetisation_T": 0.26, "site_moments_μB": {"Ni": 1.11, "Pd1": 0.11, "Pd2": 0.32}, "spin_polarisation_at_fermi_level_percent": -49, "list_of_orders": [{"order": "parallel spins", "energy_meV_per_magnetic_atom": 0}, {"order": "spins opposed in none of the Ni–Ni pairs at 2.75 Å and all at 10.88 Å", "energy_meV_per_magnetic_atom": 14.3}, {"order": "spins opposed in 1/4 of the Ni–Ni pairs at 2.75 Å and none at 10.88 Å", "energy_meV_per_magnetic_atom": 82}, {"order": "spins opposed in 1/4 of the Ni–Ni pairs at 2.75 Å and all at 10.88 Å", "energy_meV_per_magnetic_atom": 83}, {"order": "spins opposed in all of the Ni–Ni pairs at 2.75 Å and all at 10.88 Å", "energy_meV_per_magnetic_atom": 99}]}, "ground_state": {"method": "r²SCAN", "program": "dft", "energy_above_hull_meV_per_atom": 2}, "notes_on_the_results": {"notes": ["By their coarse meshes of k-points, the list's energies can be several meV off.", "The polarisation is averaged over about 0.1 eV, and is negative since it favours the minority spin.", "The magnetic order is undecided, since the lowest states are too close to rank with confidence. One of them has opposed spins and no net moment, and the values are for another.", "This is the lowest state found from 11 collinear starts. The list's distances and energies, per Ni, are from rougher runs with fewer k-points, on the structure relaxed from parallel spins. With the two compared states relaxed and with the full k-points, the best other state lies 3.4 meV per Ni higher. The list leaves out further states, from +113 up."]}}